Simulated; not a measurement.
{"formula": "LaPt3Ge", "space_group": "Cmcm", "property": "optical response and colour of a metal", "method": {"name": "r²SCAN", "program": "dft", "known_error": "In our tests on 21 metals, its reflectance near 633 nm missed the measured one by 4 percentage points in the median, but by 19 to 28 in copper, TiN and AuAl₂, and in an earlier test by 38 in VN."}, "notes": ["The spectrum is that of independent particles, without local fields or spin–orbit coupling. The free electrons' damping isn't calculated, but taken as 0.1 eV. The transitions between bands are smeared by 0.1 eV, and their lifetimes, which would smooth peaks and dips, are left out.", "A reflectance is a flat surface's at normal incidence, and the colour is that of its mirror reflection in daylight. They and ε are means over polarisations. The film is free-standing and has that mean ε, and the sunlight is AM1.5G. The sphere is far smaller than the wavelength, and a value for a range is a mean over photon energy.", "r²SCAN misplaces the f levels of La, so the transitions from or to them are unreliable.", "The lowest plasmon is taken as the first energy at which ε₁ rises through zero with an ε₂ under 2, or under 5 if that zero is sharp. The strongest peak of energy loss can lie far higher. Over 8 eV ε₁ often grazes zero, so the plasmon can be many eV wide, and another zero could have counted. Its energy hasn't been tested against measurement."], "values": {"unscreened_plasma_energy_of_free_electrons_eV": 3.67, "least_unscreened_plasma_energy_over_polarisations_eV": 2.64, "polarisation_of_plasmon_and_onset": "along a", "lowest_plasmon_eV": 12.52, "interband_onset_eV": null, "reflectance_percent": {"450 nm": 49, "550 nm": 48, "633 nm": 51, "650 nm": 53}, "permittivity_at_633_nm": {"ε1": 0.76, "ε2": 18}, "interband_ε2": {"0.5 eV": 53, "0.75 eV": 42, "1 eV": 33, "1.25 eV": 34, "1.5 eV": 23, "2 eV": 17, "3 eV": 15, "5 eV": 7.4}, "colour_CIELAB": {"L*": 75, "a*": 2, "b*": 0, "C*": 2}, "sunlight_absorbed_by_an_opaque_piece_percent": 43, "daylight_through_a_10_nm_film_percent": 26, "width_of_hyperbolic_range_eV": 0.0, "absorption_of_a_small_sphere_in_water_um2_per_um3": {"400 to 700 nm": 15, "700 to 1350 nm": 5.3}, "mean_interband_ε2_from_800_to_2500_nm": 36}, "structure": {"cell": {"a": 6.389, "b": 10.587, "c": 5.726}, "sites": [["La", "4c", 0, 0.2411, 0.25], ["Pt", "4c", 0, 0.6863, 0.25], ["Pt", "8e", 0.2851, 0, 0], ["Ge", "4c", 0, 0.9128, 0.25]], "relaxed_in": "r²SCAN", "starting_structure": "a guess, made by putting other elements into another crystal's structure, and relaxing or resizing it with learned potentials"}, "ground_state": {"method": "r²SCAN", "program": "dft", "energy_above_hull_meV_per_atom": 0, "magnetic_order": "none"}, "notes_on_the_results": {"notes": ["The free electrons' plasma energy is 3.67 eV (4.6 along a, 3.5 along b and 2.6 along c). The plasmon is given for light polarised along a, where the crystal conducts best. That polarisation's ε₁ first rises through zero at 1.97 eV, but with an ε₂ of 16 that is too damped to count as a plasmon. The lowest zero that is sharp, or has little loss, is the plasmon at 12.52 eV.", "For light polarised along a, the ε₂ of the transitions between bands is already over 1 at 0.3 eV, the lowest energy that is looked at, so no onset is given. A clear window, in which it stays under 1 just above the plasmon, is looked for only where the plasmon lies under 5 eV.", "At 633 nm, by axis, ε is −0.16 + 16i along a, −2.1 + 14i along b and 4.5 + 23i along c. Depending on the polarisation, it reflects 51% along a, 51% along b and 53% along c, a contrast of 3 points by the unrounded values.", "The absorption of a small sphere of it in water has no strong, clear peak between 0.5 and 5 eV, but rises to 63 μm² per μm³ by 5 eV. The sphere's plasmon needs ε₁ near −3.5 and a small ε₂.", "From 5.31 eV to 6.47 eV, ε₁ is negative for one polarisation and positive for another, and that is the widest of several such stretches. But to count as hyperbolic it has to be larger in size than ε₂ in both, and no such range is 0.05 eV wide. Within that stretch it comes nearest at 5.64 eV, where ε is −0.29 + 6.3i along a, 0.71 + 6.5i along b and −1.1 + 7.0i along c."]}, "run_times": {"this_property": ["r²SCAN single point with independent-particle optics (10 atoms, 300 k-points, 150-point k-mesh for the optics, 192 bands, k·p interpolation between the k-points): 2.6 min on 4 vCPUs (AMD EPYC)."]}}